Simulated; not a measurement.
{"formula": "BaPr2CoS5", "space_group": "I4/mcm", "property": "magnetic ground state among collinear orders", "method": {"name": "r²SCAN", "program": "our DFT code", "known_error": "On insulators without a U in our tests, it told rightly whether a magnet has a net moment or is an antiferromagnet in 124 of 135, missed measured ordered moments by 0.4 μB on average, and gave an order to 9 of 22 that really have none. Its competing phases and elements may have used one too. Put on one zero, their energies agreed within 0.13 meV per atom in nine of ten, but about one magnetic run in fifty ended in another state."}, "notes": ["The moments are spins alone, and a site's is that within a sphere whose radius is about 0.4 of its atom's shortest bond.", "A label such as S2 counts that element's sites, in the structure's order.", "Pr is calculated as trivalent, with its 4f electrons held in the core, so their moment and levels are left out. Its PAW file is pslibrary's, regenerated with an added f projector that was set by agreement with VASP."], "caution": "Some of these results are doubtful; see the notes after them.", "structure": {"cell": {"a": 7.923, "c": 13.589}, "sites": [["Ba", "4a", 0, 0, 0.25], ["Pr", "8h", 0.1631, 0.6631, 0], ["Co", "4b", 0, 0.5, 0.25], ["S", "4c", 0, 0, 0], ["S", "16l", 0.1464, 0.6464, 0.3637]], "relaxed_in": "r²SCAN", "starting_structure": "a measured one from the Crystallography Open Database"}, "values": {"magnetic_order_without_4f_moments": "antiferromagnetic", "kind_of_order_is_decided_in_this_method": true, "net_moment_without_4f_moments_μB_per_formula_unit": 0.0, "site_moments_without_4f_moments_μB": {"Co": [2.26, -2.26], "S2": [0.06, -0.06]}, "list_of_orders": [{"order": "the ground state's order (spins opposed in all of the Co–Co pairs at 5.60 Å and all at 6.79 Å)", "energy_meV_per_magnetic_atom": -14.8}, {"order": "spins opposed in half of the Co–Co pairs at 5.60 Å and all at 6.79 Å", "energy_meV_per_magnetic_atom": -10.1}, {"order": "spins opposed in all of the Co–Co pairs at 5.60 Å and none at 6.79 Å", "energy_meV_per_magnetic_atom": -8.4}, {"order": "spins opposed in half of the Co–Co pairs at 5.60 Å and half at 6.79 Å", "energy_meV_per_magnetic_atom": -7.5}, {"order": "parallel spins", "energy_meV_per_magnetic_atom": 0}]}, "ground_state": {"method": "r²SCAN", "program": "our DFT code", "energy_above_hull_meV_per_atom": 0}, "notes_on_the_results": {"notes": ["By their coarse meshes of k-points, the list's energies can be several meV off.", "Spins are opposed in all of the Co–Co pairs at 5.60 Å and in all at 6.79 Å. The spins form alternating (101) layers, 3.4 Å apart.", "This is the lowest state found from eight collinear starts. The list's distances and energies, per Co, are from rougher runs with fewer k-points, on the structure relaxed from parallel spins. With the full k-points, and relaxed only where that promised a gain, this state lies 14.8 meV per Co below parallel spins. Relaxing this order promised next to no gain, so its structure is the one to which the parallel start relaxed. The list leaves out further states, from −5.7 up.", "Without a U, the gap in r²SCAN of a compound with moments on an open d shell can be several times too narrow."]}}